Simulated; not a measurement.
{"formula": "HgFe2Cl6", "space_group": "P2_1/c", "property": "orbital make-up of the electronic states", "method": {"name": "r²SCAN+U+rVV10 (U = 2.5 eV on Fe), with Löwdin's projections of the states", "program": "our DFT code", "known_error": "In our tests on eleven compounds of Cr to Ni, VASP's U, which acts on other orbitals than our DFT code's, gave the d states 1 to 9 points more of the valence edge, in one made the lowest empty state another band's, and moved the d states' centre up by up to 0.4 eV and the anion's p down by up to 0.6 in the five where those were compared, while another choice of orbitals often changes a share by 10 to 60% of itself."}, "notes": ["Our DFT code projects the states on free atoms' orbitals, made orthogonal by Löwdin's method, and our own script averages over energy, so counts and shares are approximate.", "A shell's centre is the mean energy of the middle 80% of its filled states, over all its element's atoms, and its marks are the means around their 10% and 90% points. Its count includes its share of the bonds, so a formally empty shell has one too.", "Energies are from the valence-band top, and states are counted down to −12 eV, or −17 for Hg 5d and Cl 3p. A shell may have gaps between its marks, so its centre is a mean and needn't be a level. Weight in a distant band can pull a mark far out, and the centre too.", "The U lowers the filled states of the shell that it acts on and raises the empty ones, so these figures depend on its size.", "The shares of the highest filled and the lowest empty state are means over any states that are degenerate with them. Those within 0.3 eV can differ, since a flatter band nearby can outweigh that state.", "The rest of the states lies in shells that aren't named, such as most elements' outer s, or in no orbital, as between the atoms. Most metals' empty p shells aren't projected on, so their neighbours' counts and shares take in part of that weight.", "These states are calculated without spin–orbit coupling, which would split Hg 5d.", "The remaining notes are on the crystal's structure and ground state.", "In our tests on five chlorides and bromides, the gap in r²SCAN with a U was up to 1.5 eV too narrow.", "r²SCAN+U+rVV10 can choose the wrong magnetic order, or give one to a crystal that really has none.", "With a U, an order of the d orbitals can distort a crystal far more than it really does."], "caution": "The crystal's structure or ground state is in some doubt; see the notes after the results.", "values": {"filled_shells": {"Hg 5d": {"electrons_per_atom": 9.9, "centre_eV": -5.83, "lower_mark_eV": -7.0, "upper_mark_eV": -4.8}, "Fe 3d": {"electrons_per_atom": 6.0, "centre_eV": -4.85, "lower_mark_eV": -7.0, "upper_mark_eV": -1.1}, "Cl 3p": {"electrons_per_atom": 5.6, "centre_eV": -2.53, "lower_mark_eV": -4.7, "upper_mark_eV": -1.1}}, "shares_within_0.3_eV_of_the_valence_band_top_percent": {"Fe 3d": 79, "Cl 3p": 20, "the rest": 1}, "shares_within_0.3_eV_of_the_conduction_band_bottom_percent": {"Fe 3d": 82, "Cl 3p": 15, "the rest": 3}, "shares_of_the_highest_filled_state_percent": {"Fe 3d": 73, "Cl 3p": 26, "the rest": 1}, "shares_of_the_lowest_empty_state_percent": {"Fe 3d": 80, "Cl 3p": 13, "Hg 5d": 1, "the rest": 6}, "other_spins_edge_below_the_valence_band_top_eV": 0.45, "other_spins_edge_above_the_conduction_band_bottom_eV": 1.25, "top_and_bottom_have_opposite_spins": true}, "structure": {"cell": {"a": 6.063, "b": 9.671, "c": 16.785, "beta": 101.3}, "sites": [["Hg", "4e", 0.1569, 0.0851, 0.4952], ["Fe", "4e", 0.2191, 0.0693, 0.1649], ["Fe", "4e", 0.2931, 0.2069, 0.8362], ["Cl", "4e", 0.0139, 0.6555, 0.4405], ["Cl", "4e", 0.0853, 0.6647, 0.6466], ["Cl", "4e", 0.1657, 0.0509, 0.2965], ["Cl", "4e", 0.3523, 0.1934, 0.7027], ["Cl", "4e", 0.4442, 0.523, 0.3678], ["Cl", "4e", 0.4829, 0.2084, 0.4666]], "relaxed_in": "r²SCAN+U+rVV10 (U = 2.5 eV on Fe)", "starting_structure": "a calculated one from the Alexandria database"}, "ground_state": {"method": "r²SCAN+U+rVV10", "program": "our DFT code", "energy_above_hull_meV_per_atom": 123, "magnetic_order": "ferrimagnetic"}, "notes_on_the_results": {"notes": ["The remaining notes are on the crystal's structure and ground state.", "The crystal's relaxation began in space group C2/c with 18 atoms in the primitive cell, and didn't keep that symmetry.", "The electrons with a U may settle in several states, and this is the lowest that a search found in this cell."]}, "run_times": {"this_property": ["Our DFT code, r²SCAN+U+rVV10 single point with density of states (36 atoms, 45 k-points, 240-point k-mesh for the density of states, spin-polarised): 10 min on 16 vCPUs (Intel Xeon)."]}}